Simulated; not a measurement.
{"formula": "CaMnCoGe2", "space_group": "I-4m2", "property": "electric field gradients and quadrupole couplings", "method": {"name": "r²SCAN", "program": "dft", "known_error": "In our tests on 74 crystals, none a known magnet or with a U, 83 quadrupole couplings lay typically 10% from the measured ones, but small ones can be far off, and in four salts with nearly degenerate d orbitals Fe's Mössbauer splittings were mostly 1.6 to 3 times too large."}, "notes": ["The gradients are for atoms at rest. Vzz is the tensor's principal value of largest size. A coupling is the size of eQVzz/h, for the isotope's tabulated quadrupole moment Q (Stone, IAEA, INDC(NDS)-0833, 2021).", "The gradients are those of the magnetic state, whose order, uneven filling of the orbitals or slight distortion can give a site a gradient or an asymmetry that the structure's symmetry forbids. Where it makes a site's atoms differ, the largest is given. An NQR line leaves out the hyperfine field of that order, which would split it.", "The remaining notes are on the crystal's structure and ground state.", "r²SCAN puts the magnetic metals Cr, Fe and Co too low in energy beside many of their compounds, so one that has been made can seem unstable, most of all where that element is among its competing phases.", "r²SCAN can give a metal moments that are too large, or that the real one lacks, and can choose the wrong order."], "caution": "Some of these results are doubtful; see the notes after them.", "structure": {"cell": {"a": 4.064, "c": 10.492}, "sites": [["Ca", "2a", 0, 0, 0], ["Mn", "2c", 0, 0.5, 0.25], ["Co", "2d", 0, 0.5, 0.75], ["Ge", "4e", 0, 0, 0.376]], "relaxed_in": "r²SCAN", "starting_structure": "a calculated one from the Alexandria database"}, "values": {"sites": {"Ca": {"Vzz_1e21_V_per_m2": -1.02, "asymmetry": 0.0, "isotope": "43Ca", "quadrupole_coupling_size_MHz": 1.01, "highest_NQR_line_MHz": 0.217}, "Mn": {"Vzz_1e21_V_per_m2": 1.21, "asymmetry": 0.0, "isotope": "55Mn", "quadrupole_coupling_size_MHz": 9.69, "highest_NQR_line_MHz": 2.91}, "Co": {"Vzz_1e21_V_per_m2": -2.41, "asymmetry": 0.0, "Vzz_axis": "along c", "isotope": "59Co", "quadrupole_coupling_size_MHz": 24.4, "highest_NQR_line_MHz": 5.24}, "Ge": {"Vzz_1e21_V_per_m2": 9.24, "asymmetry": 0.76, "isotope": "73Ge", "quadrupole_coupling_size_MHz": 43.8, "highest_NQR_line_MHz": 6.95}}}, "ground_state": {"method": "r²SCAN", "program": "dft", "energy_above_hull_meV_per_atom": 48, "magnetic_order": "ferrimagnetic"}, "notes_on_the_results": {"notes": ["By Löwdin's projections, Co's d orbitals hold 7.89 electrons, and dxy + dx²−y² − (dxz + dyz)/2 − dz² is −0.16, with z along the axis of Vzz. These counts move charge from anions to cations, so they compare only between sites with like neighbours, and to about 0.03 electron. A positive imbalance makes Vzz more positive, but uneven p orbitals, which aren't counted, often outweigh it.", "At Ca, Mn and Ge, a coarser mesh of k-points may change the gradient by up to a quarter, or by 0.04 × 10²¹ V/m² where it is small."]}, "run_times": {"this_property": ["r²SCAN single point with electric field gradients (5 atoms, 4,608 k-points, spin-polarised): 60 s on 16 vCPUs (AMD EPYC).", "r²SCAN single point with electric field gradients (5 atoms, 2,048 k-points, spin-polarised): 81 s on 4 vCPUs (AMD EPYC).", "r²SCAN single point (5 atoms, 972 k-points, spin-polarised): 66 s on 4 vCPUs (AMD EPYC).", "Together these used 26 vCPU-minutes."]}}